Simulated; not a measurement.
{"formula": "Li2S", "space_group": "Fm-3m", "property": "relaxed structure and ground state", "method": {"name": "r²SCANh", "program": "dft", "in_general": "The crystal is relaxed with density functional theory in a plane-wave PAW code, using r²SCANh, a hybrid of r²SCAN with a tenth of exact exchange, with spin. DFT starts from a learned potential's guess (PET-MAD or PET-OMat) where that lies near the starting structure, and from the starting structure too where the guess goes far. A few collinear magnetic orders are tried wherever a moment survives, and the relaxation keeps the starting symmetry unless such an order lowers it. All this is at 0 K, for perfectly ordered crystals, without zero-point energy, spin–orbit coupling, a Hubbard U or long-range dispersion forces. Here r²SCAN relaxes each crystal first and searches its magnetic orders. r²SCANh then relaxes it again on a coarser k-mesh, and its energy is corrected to the usual mesh by the change that r²SCAN shows between the two. That leaves an error of about 2 meV per atom in an insulator, and up to 20 in a metal. Where both functionals give a crystal no moments and a gap of over 0.15 eV, and r²SCAN shows that the coarser mesh displaces its structure, that is corrected in the same way."}, "structure": {"cell": {"a": 5.684}, "sites": [["Li", "8c", 0.25, 0.25, 0.25], ["S", "4a", 0, 0, 0]], "relaxed_in": "r²SCANh", "starting_structure": "a measured one from the Crystallography Open Database", "before_relaxation": {"space_group": "Fm-3m", "cell": {"a": 5.723}, "sites": [["Li", "8c", 0.25, 0.25, 0.25], ["S", "4a", 0, 0, 0]]}}, "values": {"volume_Å3_per_atom": 15.3, "density_g_per_cm3": 1.66, "formation_energy_eV_per_atom": -1.535, "band_gap_eV": 4.44, "least_direct_gap_eV": 5.56, "magnetic_order": "none"}, "measured": ["Measured at an unlisted temperature: a = 5.723 Å (Solid State Ionics, Proc. Symp. A2 Int. Conf. Adv. Mater. 1991, 325, 1992; COD 1539542). The relaxed volume is 2.0% smaller."], "notes_on_the_results": {"notes": ["Relaxed Li₂S: space group Fm-3m, 3 atoms in the primitive cell, 15.30 Å³ per atom, 1.66 g/cm³", "Neighbours: Li has 4 S at 2.46 Å [LiS₄ tetrahedron]. S has 8 Li at 2.46 Å [SLi₈ cube]. The shortest Li–Li distance is 2.84 Å.", "Formation energy: −1.535 eV per atom, from bcc Li (space group Im-3m) and orthorhombic S₈ (space group Fddd).", "Magnetism: no moments.", "r²SCAN had relaxed the crystal to 15.35 Å³ per atom.", "Band gap (r²SCANh): 4.44 eV, indirect, from Γ to X. The least direct gap is 5.56 eV, at Γ. On this structure r²SCAN's gap is 3.87 eV, and its least direct gap is 4.98 eV."]}, "run_times": {"this_calculation": ["r²SCAN single point, 4 runs (3 atoms): from 3 s (9×9×9 k-mesh) to 4 s (6×6×6 k-mesh, spin-polarised) on 4 vCPUs (Intel Xeon), summing to 13 s.", "r²SCAN relaxation (3 atoms, 6×6×6 k-mesh, 4 steps): 3 s on 4 vCPUs (Intel Xeon).", "r²SCANh relaxation (3 atoms, 4×4×4 k-mesh, 4 steps): 4 s on 16 vCPUs (AMD EPYC).", "r²SCAN single point with band energies, 2 runs (3 atoms, 6×6×6 k-mesh): 3 s (bands at 52 k-points) and 3 s (bands at 5 k-points) on 4 vCPUs (Intel Xeon).", "r²SCANh single point with band energies (3 atoms, 5×5×5 k-mesh, bands at 1 k-point): 3 s on 16 vCPUs (AMD EPYC).", "Together these used 3.3 vCPU-minutes."]}}